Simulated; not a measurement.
{"formula": "Li8Fe4O11", "space_group": "P1", "property": "relaxed structure and formation energy", "method": {"name": "r²SCAN+U (U = 2.5 eV on Fe)", "program": "dft", "known_error": "On oxides and halides with a U in our tests, it missed measured formation enthalpies by 0.03 eV per atom and volumes by 1% on average. Its competing phases and elements may have used any of our builds. Put on one zero, their energies agreed within 0.13 meV per atom in nine of ten, but about one magnetic run in fifty ended in another state."}, "notes": ["A learned potential took the relaxation's first steps, and DFT finished it. No distortion of lower symmetry was looked for, except any that an order of spins or orbitals brings, so the crystal may be unstable against one.", "The hull is built from a list of measured and predicted phases of these elements, in the same method. Most of those were relaxed by a learned potential and then loosely by DFT, which in a few left the potential's cell as it was.", "The energies of the metals with a U, and of O₂, F₂ and Cl₂, each have a shift that is fitted to measured formation enthalpies.", "A label such as Li1 counts that element's sites, in the structure's order.", "The formation energy is relative to bcc Li, Fe's fitted energy and O₂'s fitted energy.", "Our list of phases has no other structure of this formula, so none was compared.", "In our tests on oxides, the gap in r²SCAN with a U missed measured ones by 0.5 eV on average, and was about as often too wide as too narrow.", "r²SCAN+U can choose the wrong magnetic order, or give one to a crystal that really has none."], "caution": "Some of these results are doubtful; see the notes after them.", "structure": {"cell": {"a": 5.025, "b": 5.068, "c": 8.807, "alpha": 74, "beta": 83.59, "gamma": 79.1}, "sites": [["Li", "1a", 0, 0, 0], ["Li", "1a", -0.0016, 0.546, 0.3997], ["Li", "1a", 0.0202, 0.2705, 0.7124], ["Li", "1a", 0.2592, 0.0151, 0.4783], ["Li", "1a", 0.4795, 0.4395, 0.5397], ["Li", "1a", 0.5016, 0.1058, 0.8756], ["Li", "1a", 0.5608, 0.7611, 0.2045], ["Li", "1a", 0.7622, 0.5365, 0.9595], ["Fe", "1a", 0.2564, 0.6896, 0.7878], ["Fe", "1a", 0.2669, 0.4096, 0.116], ["Fe", "1a", 0.7248, 0.1902, 0.2998], ["Fe", "1a", 0.7605, 0.8436, 0.6254], ["O", "1a", 0.1206, 0.6369, 0.5892], ["O", "1a", 0.1527, 0.3517, 0.9189], ["O", "1a", 0.3634, 0.753, 0.0107], ["O", "1a", 0.3688, 0.393, 0.331], ["O", "1a", 0.3806, 0.0222, 0.6798], ["O", "1a", 0.603, 0.5033, 0.7495], ["O", "1a", 0.6319, 0.1467, 0.1091], ["O", "1a", 0.6515, 0.8381, 0.4064], ["O", "1a", 0.8578, 0.2028, 0.4844], ["O", "1a", 0.8892, 0.4893, 0.1878], ["O", "1a", 0.9062, 0.8935, 0.8208]], "relaxed_in": "r²SCAN+U (U = 2.5 eV on Fe)", "before_relaxation": {"source": "a calculated one from the Open Quantum Materials Database", "space_group": "P1", "cell": {"a": 5.014, "b": 5.016, "c": 8.725, "alpha": 73.4, "beta": 83.7, "gamma": 79.92}, "sites": [["Li", "1a", 0, 0, 0], ["Li", "1a", 0.0047, 0.5676, 0.3898], ["Li", "1a", 0.0239, 0.2841, 0.7058], ["Li", "1a", 0.2628, 0.0321, 0.4692], ["Li", "1a", 0.49, 0.4528, 0.5338], ["Li", "1a", 0.5125, 0.1202, 0.8679], ["Li", "1a", 0.5595, 0.7711, 0.198], ["Li", "1a", 0.7658, 0.5448, 0.9526], ["Fe", "1a", 0.2612, 0.7037, 0.7809], ["Fe", "1a", 0.2739, 0.4174, 0.1081], ["Fe", "1a", 0.7274, 0.2042, 0.2925], ["Fe", "1a", 0.767, 0.8563, 0.6194], ["O", "1a", 0.1254, 0.6546, 0.5798], ["O", "1a", 0.1561, 0.3577, 0.9133], ["O", "1a", 0.3709, 0.7671, 0.0021], ["O", "1a", 0.3738, 0.4078, 0.3232], ["O", "1a", 0.389, 0.0421, 0.6709], ["O", "1a", 0.6115, 0.5124, 0.7425], ["O", "1a", 0.6368, 0.1603, 0.0984], ["O", "1a", 0.6524, 0.8466, 0.3997], ["O", "1a", 0.8643, 0.2191, 0.4796], ["O", "1a", 0.8973, 0.5115, 0.1779], ["O", "1a", 0.9094, 0.907, 0.8148]]}}, "values": {"formation_energy_eV_per_atom": -1.887, "energy_above_hull_meV_per_atom": 31, "band_gap_eV": 1.0, "density_g_per_cm3": 3.58, "volume_Å3_per_atom": 9.19, "magnetic_order": "antiferromagnetic", "kind_of_order_is_decided_in_this_method": true, "net_moment_μB_per_formula_unit": 0.0, "dimensions_of_bonding": 3, "is_polar": true, "nearest_neighbours_Å": {"Fe–O": 1.85, "Li–O": 1.93}, "neighbours": {"Li1": "5 O (4 at 1.93 to 2.09 and 1 at 2.78 Å) and 4 Li at 2.53 to 2.75 Å [2 more O at 3.21 to 3.27 Å]", "Li2": "5 O at 1.93 to 2.11 Å [LiO₅ square pyramid]", "Li3, Li5, Li6 and Li8": "6 O at 1.96 to 2.38 Å [LiO₆ octahedron, uneven bonds, angles 74 to 104°]", "Li4 and Li7": "5 O at 1.95 to 2.22 Å [LiO₅ square pyramid]", "Fe1": "6 O at 1.86 to 2.21 Å [FeO₆ octahedron, uneven bonds, angles 85 to 94°]", "Fe2": "5 O at 1.86 to 2.06 Å [FeO₅ square pyramid]", "Fe3": "5 O at 1.85 to 1.92 Å [FeO₅ square pyramid]", "Fe4": "6 O at 1.95 to 2.07 Å [FeO₆ octahedron, angles 78 to 96°]", "O1, O2, O4, O5, O6, O7, O8 and O11": "2 Fe at 1.86 to 2.07 Å and 4 Li at 1.93 to 2.31 Å", "O3": "2 Fe at 1.86 and 2.21 Å and 4 Li at 2.01 to 2.16 Å", "O9": "2 Fe at 1.85 and 2.01 Å and 4 Li at 1.93 to 2.38 Å", "O10": "2 Fe at 1.85 and 1.94 Å and 4 Li (1 at 1.96, 2 at 2.11 and 1 at 2.78 Å)"}, "shortest_distances_of_other_pairs_Å": {"Li–Fe": 2.77, "Fe–Fe": 2.83}, "lowest_mixture_of_other_formulas": [{"formula": "Li6Fe2O7", "space_group": "P-1", "share_of_atoms": 0.652, "formation_energy_eV_per_atom": -1.902, "structure_is_from": "OQMD"}, {"formula": "LiFeO2", "space_group": "I4_1/amd", "share_of_atoms": 0.348, "formation_energy_eV_per_atom": -1.949, "structure_is_from": "the Materials Project"}], "energy_above_that_mixture_meV_per_atom": 31}, "notes_on_the_results": {"notes": ["Through its 5 to 6 O, each Li shares edges with 4 to 8 Li and 2 to 6 Fe, and corners with 2 to 7 Li (Li–O–Li 95 to 174°) and 0 to 6 Fe. Through their 6 O, Fe1 and Fe4 each share edges with 9 Li and 3 Fe, and corners with 6 Li. Through their 5 O, Fe2 and Fe3 each share edges with 6 Li and 2 Fe, and corners with 8 Li and 1 Fe (Fe–O–Fe 117°).", "Occupations of the d shells' natural orbitals, out of 1 for each spin, with U = 2.5 eV on Fe: Fe1, majority 1.00 × 3, 0.99, 0.71 and minority 0.38, 0.32, 0.16, 0.14, 0.13; Fe2, majority 1.00 × 3, 0.99, 0.98 and minority 0.28, 0.25, 0.15, 0.12, 0.10; Fe3, majority 1.00 × 3, 0.98, 0.68 and minority 0.40, 0.33, 0.19, 0.17, 0.15; Fe4, majority 1.00 × 3, 0.99 × 2 and minority 0.28, 0.25, 0.11, 0.09 × 2.", "The electrons with a U may settle in several states, and this is the lowest that a search found in this cell.", "Whether the band gap is direct is left open, since the calculated cell, of 46 atoms, is nearly 4 copies of a smaller one, whose bands it folds together."]}, "run_times": {"relaxation_and_ground_state": ["The learned potential PET-OMat, first guess at the structure, which DFT may not use (23 atoms): 10 s on 4 vCPUs (Intel Xeon).", "r²SCAN+U single point, 53 runs: from 8 s (23 atoms, 48 k-points, spin-polarised) to 4.7 min (46 atoms, 112 k-points, spin-polarised) on 16 vCPUs, summing to 42 min.", "r²SCAN+U search for the lowest filling of the orbitals (23 atoms, 18 k-points, spin-polarised, light settings): 4.0 min on 4 vCPUs (Intel Xeon).", "r²SCAN+U search for the lowest filling of the orbitals (46 atoms, 8 k-points, spin-polarised, light settings): 20 s on 16 vCPUs (Intel Xeon).", "r²SCAN+U relaxation, 4 runs (spin-polarised): from 37 s (23 atoms, 108 k-points, 8 steps) to 2.2 min (46 atoms, 48 k-points, 8 steps) on 16 vCPUs, summing to 6.8 min.", "r²SCAN+U single point with band energies, 2 runs (46 atoms, 112 k-points, spin-polarised): 2.4 min (bands at 31 k-points) and 3.8 min (bands at 70 k-points) on 16 vCPUs (Intel Xeon).", "Together these used 15 vCPU-hours."]}}